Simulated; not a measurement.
{"formula": "HfNiSi", "space_group": "Pnma", "property": "vacancy", "of": {"defect": "Si vacancy", "charge": 0}, "method": {"name": "r²SCAN supercell, relaxed in a fixed cell", "program": "dft", "known_error": "In 25 pure metals the vacancy's energy was 0.3 eV from the measured one on average and up to 1.1 eV off; no alloy or metallic compound was checked, and of magnetic compounds only two oxides, whose O vacancies were 0.3 and 0.9 eV too high."}, "notes": ["It is in a supercell of 48 atoms that repeats every 9.6 Å.", "In the compound the chemical potential of Si is at most its element's, and wherever it is lower, the vacancy costs less by as much.", "The values leave out spin–orbit coupling."], "caution": "The crystal's structure or ground state is in some doubt; see the notes after the results.", "values": {"formation_energy_with_its_atom_put_in_its_element_eV": 3.66, "the_same_with_no_atom_moved_eV": 4.03, "element_as": "Si (space group Fd-3m)", "change_of_net_moment_muB": 0.0}, "structure": {"cell": {"a": 6.393, "b": 3.771, "c": 7.18}, "sites": [["Hf", "4c", 0.0166, 0.25, 0.1856], ["Ni", "4c", 0.1399, 0.25, 0.5616], ["Si", "4c", 0.2725, 0.25, 0.8859]], "relaxed_in": "r²SCAN", "starting_structure": "a calculated one from the Materials Project"}, "ground_state": {"method": "r²SCAN", "program": "dft", "energy_above_hull_meV_per_atom": 0, "magnetic_order": "none"}, "notes_on_the_results": {"notes": ["Relaxing moves the nearest atoms: 4 Ni by between 0.08 Å inwards and 0.07 Å outwards; 5 Hf by between 0.16 Å inwards and 0.01 Å outwards.", "A learned potential (PET-OMat) gave DFT its first guess, and found no other low minimum by pushing the atoms around this vacancy.", "The remaining notes are on the crystal's structure and ground state.", "Learned potentials relaxed some other structures of this formula and put them higher, and DFT didn't calculate them, so one may still be lower."]}, "run_times": {"this_property": ["The learned potential PET-OMat, relaxations of a supercell with a vacancy (47 atoms, 1 defect position): 22 s on 16 vCPUs (AMD EPYC).", "r²SCAN relaxation in a fixed cell, 2 runs (3×3×3 k-mesh): 1.9 min (48 atoms, 4 steps) and 2.1 min (47 atoms, 5 steps) on 4 vCPUs (Intel Xeon 6975P-C).", "r²SCAN single point, 5 runs: from 10 s (12 atoms, 108 k-points) to 9.0 min (47 atoms, 3×3×3 k-mesh, spin-polarised) on 4 vCPUs (Intel Xeon), summing to 18 min.", "r²SCAN single point (47 atoms, 6×6×6 k-mesh): 4.6 min on 16 vCPUs (AMD EPYC).", "Together these used 2.8 vCPU-hours.", "Its runs, timed or not, include those on the perfect crystal, but not any shared ones behind its element's energy."]}}